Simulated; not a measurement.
{"formula": "CuMg2O3", "space_group": "Immm", "property": "magnetic ground state among collinear orders", "method": {"name": "r²SCAN+U (U = 3 eV on Cu)", "program": "dft", "known_error": "It can choose the wrong order, or give one to a crystal that really has none, and on three antiferromagnets of divalent Cu in our tests, r²SCAN with a U made the strongest coupling 1.3 to 1.9 times the measured one. Its competing phases and elements may have used one too. Put on one zero, their energies agreed within 0.13 meV per atom in nine of ten, but about one magnetic run in fifty ended in another state."}, "notes": ["The moments are spins alone, and a site's is that within a sphere whose radius is about 0.4 of its atom's shortest bond.", "A label such as O2 counts that element's sites, in the structure's order.", "In our tests on ten oxides and oxychlorides of divalent Cu, the gap in r²SCAN with a U missed measured ones by 0.4 eV on average, and was from 1.0 too narrow to 0.4 too wide."], "caution": "Some of these results are doubtful; see the notes after them.", "values": {"magnetic_order": "antiferromagnetic", "kind_of_order_is_decided_in_this_method": true, "net_moment_μB_per_formula_unit": 0.0, "site_moments_μB": {"Cu": [0.68, -0.68], "O2": [0.04, -0.04]}, "list_of_orders": [{"order": "the ground state's order (spins opposed in none of the Cu–Cu pairs at 3.04 Å, all at 4.07 Å and half at 5.21 Å)", "energy_meV_per_magnetic_atom": -112}, {"order": "spins opposed in half of the Cu–Cu pairs at 3.04 Å, all at 4.07 Å and half at 5.21 Å", "energy_meV_per_magnetic_atom": -112}, {"order": "spins opposed in all of the Cu–Cu pairs at 3.04 Å, all at 4.07 Å and half at 5.21 Å", "energy_meV_per_magnetic_atom": -111}, {"order": "parallel spins", "energy_meV_per_magnetic_atom": 0}]}, "structure": {"cell": {"a": 3.038, "b": 4.06, "c": 9.089}, "sites": [["Cu", "2a", 0, 0, 0], ["Mg", "4i", 0, 0, 0.3325], ["O", "2d", 0.5, 0, 0.5], ["O", "4j", 0.5, 0, 0.1726]], "relaxed_in": "r²SCAN+U (U = 3 eV on Cu)", "starting_structure": "a calculated one from the Open Quantum Materials Database"}, "ground_state": {"method": "r²SCAN+U", "program": "dft", "energy_above_hull_meV_per_atom": 66}, "notes_on_the_results": {"notes": ["By their coarse meshes of k-points, the list's energies can be several meV off.", "Spins are parallel out to 3.04 Å, and opposed in all of the Cu–Cu pairs at 4.06 Å and in all at 5.07 Å. The spins form alternating (011) layers, 3.7 Å apart. The pairs that O bridges at over 140° are Cu–O–Cu at 4.06 Å (180°), all opposed.", "This is the lowest state found from eight collinear starts. The list's distances and energies, per Cu, are from rougher runs with fewer k-points, on the structure relaxed from parallel spins. With the two compared states relaxed and with the full k-points, this state lies 113 meV per Cu below parallel spins. The list leaves out further states, from +0.4 up.", "The electrons with a U may settle in several states, and this is the lowest that a search found in this cell."]}}